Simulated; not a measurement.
{"formula": "CuSbAsTe", "space_group": "R-3m", "property": "plasma frequency and Fermi velocity", "method": {"name": "r²SCAN+rVV10", "program": "The DFT code and BoltzTraP2 26.3.1", "known_error": "In our tests on 28 metals, its plasma frequencies missed the measured ones by 13% in the median and were mostly too high, most of all in the magnets Fe and FeSn, at 1.7 and 2.6 times the measured."}, "notes": ["BoltzTraP2 interpolated the bands from 280 irreducible k-points. The sums over the Fermi surface are at 300 K, without spin–orbit coupling. The plasma frequency is Drude's, unscreened. All electrons are taken to have one mean free path λ, which isn't calculated. Correlations that make electrons heavier are left out."], "structure": {"cell": {"a": 3.923, "c": 46.64}, "sites": [["Cu", "6c", 0, 0, 0.1815], ["Sb", "6c", 0, 0, 0.3959], ["As", "6c", 0, 0, 0.3019], ["Te", "6c", 0, 0, 0.1262]], "relaxed_in": "r²SCAN+rVV10", "starting_structure": "a calculated one from the Alexandria database"}, "values": {"plasma_frequency_eV": 2.94, "rms_fermi_velocity_1e5_m_per_s": 4.89, "resistivity_times_mean_free_path_1e-16_ohm_m2": 28.7, "lowest_plasma_frequency_eV": 1.43, "highest_plasma_frequency_eV": 3.45, "resistivity_times_mean_free_path_along_best_axis_1e-16_ohm_m2": 20.9, "resistivity_times_mean_free_path_along_worst_axis_1e-16_ohm_m2": 113}, "ground_state": {"method": "r²SCAN+rVV10", "program": "dft", "energy_above_hull_meV_per_atom": 29, "magnetic_order": "none"}, "notes_on_the_results": {"notes": ["The plasma frequency is 3.45 eV in the ab plane and 1.43 along c, with a root mean square of 2.94. On their own k-mesh, these sums have 0.36 states per eV and atom at the Fermi level.", "The resistivity times λ is 20.9 × 10⁻¹⁶ Ω m² in the ab plane and 113 along c, with a harmonic mean of 28.7."]}, "run_times": {"this_property": ["r²SCAN+rVV10 single point with band energies (8 atoms, 200 k-points, bands at 40 k-points): 14 s on 4 vCPUs (AMD EPYC).", "r²SCAN+rVV10 single point with band energies, 4 runs (8 atoms, 200 k-points): from 10 s (bands at 132 k-points) to 19 s (bands at 320 k-points) on 16 vCPUs (AMD EPYC), summing to 63 s.", "BoltzTraP2, band interpolation and Boltzmann transport, 3 runs (8 atoms, 6 bands): from 4 s (280 irreducible k-points) to 5 s (132 irreducible k-points) on 4 vCPUs (AMD EPYC), summing to 14 s.", "Together these used 19 vCPU-minutes."]}}